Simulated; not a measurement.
{"formula": "InAlP2", "space_group": "I-42d", "property": "the gap in a hybrid whose share of exact exchange follows the crystal's screening", "method": {"name": "a dielectric-dependent hybrid, starting from the crystal as relaxed in r²SCAN", "program": "dft", "run_in": "DD-r²SCANH with spin–orbit coupling", "in_general": "DD-r²SCANH is r²SCAN with a share 1/ε∞ of exact exchange at every range. Elements beyond Ni bring spin–orbit coupling, except beside some lanthanides. Zero-point motion, narrowing wide gaps by up to 1 eV, is omitted. Allowing for both, over 39 solids (Riemelmoser et al., 2026, Nat. Commun. 17, 8323) its mean error was 0.1 eV for gaps under 4.5 eV and 0.4 above. HSE06 rivals it only below 2 eV. The DFT code gives the permittivity and the levels, and our own scripts find the band edges among them.", "caveats": ["This hybrid has no fitted number, but its authors chose r²SCAN as its base by agreement with measured band gaps, and this crystal may have been among those compared.", "The real crystal is zinc blende with In and Al at random. This is an ordered model of it, of the chalcopyrite type."]}, "notes": ["The DFT code calculated the crystal as relaxed in r²SCAN, with no atom moved, in the dielectric-dependent hybrid DD-r²SCANH, which here is r²SCAN with 12.0% exact exchange at every range."], "values": {"band_gap_by_DD-r²SCANH_in_eV": 2.54, "excess_of_the_least_direct_gap_over_the_band_gap_by_DD-r²SCANH_in_eV": 0, "electronic_permittivity_by_r²SCAN": 8.36}, "structure": {"cell": {"a": 5.691, "c": 11.327}, "sites": [["In", "4a", 0, 0, 0], ["Al", "4b", 0, 0, 0.5], ["P", "8d", 0.2773, 0.25, 0.125]], "relaxed_in": "r²SCAN", "starting_structure": "a calculated one from the Alexandria database"}, "notes_on_the_results": {"notes": ["That share is the inverse of the electronic permittivity, which by perturbation theory in r²SCAN is 8.36, the mean of the principal values 8.22, 8.43 and 8.43.", "Band gap in DD-r²SCANH, with spin–orbit coupling: 2.54 eV, direct, at Γ. Without the coupling the band gap is 2.55 eV."]}, "run_times": {"this_calculation": ["r²SCAN DFPT permittivity and Born charges with their ground state (8 atoms, 75 k-points, 7×7×7 k-mesh for the density and further k-points of its own for the field's response): 58 s on 4 vCPUs (AMD EPYC).", "r²SCAN-based global hybrid single point with band energies (8 atoms, 75 k-points, bands at 3 k-points): 52 s on 16 vCPUs (Intel Xeon).", "r²SCAN+SOC single point with band energies (8 atoms, 32 k-points, with a search for the band edges over many further k-points): 16 s on 16 vCPUs (AMD EPYC).", "r²SCAN-based global hybrid+SOC single point (8 atoms, 75 k-points): 2.2 min on 16 vCPUs (Intel Xeon).", "Together these used 57 vCPU-minutes."]}}